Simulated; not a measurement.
{"formula": "Bi2TeSCl2", "space_group": "P3m1", "property": "relaxed structure and formation energy", "method": {"name": "r²SCAN+rVV10", "program": "dft", "known_error": "On layered crystals in our tests, it missed measured formation enthalpies by 0.08 eV per atom and volumes by 1.9% on average. Its competing phases and elements may have used any of our builds. Put on one zero, their energies agreed within 0.13 meV per atom in nine of ten, but about one magnetic run in fifty ended in another state."}, "notes": ["A learned potential took the relaxation's first steps, and DFT finished it. No distortion of lower symmetry was looked for, except any that an order of spins or orbitals brings, so the crystal may be unstable against one.", "The values with spin–orbit coupling rest on a further run, with no atom moved. All the others leave it out. In our tests on four compounds of Pb, formation energies lay 0.12 eV per atom below measured enthalpies on average without the coupling, and 0.03 below with it.", "The hull is built from a list of measured and predicted phases of these elements, in the same method. Most of those were relaxed by a learned potential and then loosely by DFT, which in a few left the potential's cell as it was.", "Without spin–orbit coupling, which lowers free atoms of Tl, Pb, Bi and Po, the cohesive energy is too high.", "A label such as Bi1 counts that element's sites, in the structure's order.", "Our list of phases has no other structure of this formula, so none was compared.", "Its two gaps alone don't show whether spin–orbit coupling has inverted the bands.", "Without spin–orbit coupling, the gap in r²SCAN+rVV10 of a compound of Pb, Bi or Po can be far wider than the real one, as it is in PbTe and Bi₂Te₃.", "With spin–orbit coupling a gap in r²SCAN+rVV10 is usually too narrow, unless the bands are inverted, so it needn't be nearer the real one than the gap without."], "structure": {"cell": {"a": 4.14, "c": 12.312}, "sites": [["Bi", "1a", 0, 0, 0], ["Bi", "1b", "1/3", "2/3", 0.4677], ["Te", "1a", 0, 0, 0.6142], ["S", "1b", "1/3", "2/3", 0.1084], ["Cl", "1c", "2/3", "1/3", 0.329], ["Cl", "1c", "2/3", "1/3", 0.8596]], "relaxed_in": "r²SCAN+rVV10", "before_relaxation": {"source": "a calculated one from the Open Quantum Materials Database", "space_group": "P3m1", "cell": {"a": 4.171, "c": 13.018}, "sites": [["Bi", "1a", 0, 0, 0], ["Bi", "1b", "1/3", "2/3", 0.4838], ["Te", "1a", 0, 0, 0.6243], ["S", "1b", "1/3", "2/3", 0.1032], ["Cl", "1c", "2/3", "1/3", 0.3518], ["Cl", "1c", "2/3", "1/3", 0.8674]]}}, "values": {"formation_energy_eV_per_atom": -0.735, "energy_above_hull_meV_per_atom": 39, "cohesive_energy_eV_per_atom": 2.95, "band_gap_eV": 1.24, "gap_is_direct": false, "least_direct_gap_eV": 1.33, "density_g_per_cm3": 5.89, "volume_Å3_per_atom": 30.46, "magnetic_order": "none", "formation_energy_with_spin_orbit_eV_per_atom": -0.639, "band_gap_with_spin_orbit_eV": 0.41, "least_direct_gap_with_spin_orbit_eV": 0.41, "dimensions_of_bonding": 2, "is_polar": true, "nearest_neighbours_Å": {"Bi–S": 2.74, "Bi–Cl": 2.94, "Bi–Te": 2.99}, "neighbours": {"Bi1": "3 S at 2.74 Å and 3 Cl at 2.95 Å [BiS₃Cl₃ octahedron, angles 86 to 98°]", "Bi2": "3 Cl at 2.94 Å and 3 Te at 2.99 Å", "Te": "3 Bi at 2.99 Å", "S": "3 Bi at 2.74 Å", "Cl1": "3 Bi at 2.94 Å", "Cl2": "3 Bi at 2.95 Å"}, "lowest_mixture_of_other_formulas": [{"formula": "BiSCl", "space_group": "Pnma", "share_of_atoms": 0.5, "formation_energy_eV_per_atom": -0.831, "structure_is_from": "the Materials Project"}, {"formula": "BiTeCl", "space_group": "P6_3mc", "share_of_atoms": 0.5, "formation_energy_eV_per_atom": -0.718, "structure_is_from": "the Materials Project"}], "energy_above_that_mixture_meV_per_atom": 39}, "notes_on_the_results": {"notes": ["Through its 3 S and 3 Cl, Bi1 shares edges with 6 Bi. Through its 3 Te and 3 Cl, Bi2 shares edges with 6 Bi.", "The strongest bonds, judged by their lengths, form layers, and the shortest contact between those is S–Cl at 3.62 Å.", "The formation energy is relative to rhombohedral Bi, trigonal Te, orthorhombic S₈ and Cl₂ molecules.", "No moments survive from a start with parallel spins.", "The band gap is indirect, from a point near k = (0.03, 0.05, 0.03) to A. At their nearest, the two edges' k-points lie 0.27 Å⁻¹ apart. The least direct gap lies at A. Here k is in the reciprocal axes of the conventional cell."]}, "run_times": {"relaxation_and_ground_state": ["The learned potential PET-MAD, first guess at the structure, which DFT may not use (6 atoms): 12 s on 4 vCPUs (AMD EPYC).", "r²SCAN+rVV10 single point, 2 runs (6 atoms): 5 s (50 k-points) and 10 s (72 k-points, spin-polarised) on 4 vCPUs (Intel Xeon).", "r²SCAN+rVV10 relaxation (6 atoms, 72 k-points, 6 steps): 14 s on 4 vCPUs (Intel Xeon).", "r²SCAN+rVV10 relaxation (6 atoms, 225 k-points, 5 steps): 8 s on 16 vCPUs (Intel Xeon).", "r²SCAN+rVV10 single point with band energies, 4 runs (6 atoms, 72 k-points): from 6 s (bands at 21 k-points) to 14 s (bands at 58 k-points) on 4 vCPUs (Intel Xeon), summing to 35 s.", "r²SCAN+rVV10+SOC single point with band energies (6 atoms, 50 k-points, bands at 10 k-points): 12 s on 4 vCPUs (Intel Xeon).", "r²SCAN+rVV10+SOC single point with band energies (6 atoms, 50 k-points, with a search for the band edges over many further k-points): 3 s on 16 vCPUs (AMD EPYC).", "Together these used 8.8 vCPU-minutes."]}}